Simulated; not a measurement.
{"formula": "La5AuIn2", "space_group": "Pbam", "property": "Mössbauer parameters", "of": {"nucleus": "197Au"}, "method": {"name": "r²SCAN", "program": "dft", "known_error": "Those of linear gold(I) were 11 to 38% too small, and those of square-planar gold(III) up to 1.9 mm/s off, most of all where the measured one is near zero."}, "notes": ["Spin–orbit coupling is left out, which can move the gradients at and beside Au and In. In our tests it moved some heavy elements' by next to nothing, and Bi's in Bi₂Se₃ by over half.", "The line was fitted to shifts from −1.47 to +2.45 mm/s, so one outside that range may be further off."], "structure": {"cell": {"a": 7.116, "b": 13.609, "c": 5.302}, "sites": [["La", "2a", 0, 0, 0], ["La", "4g", 0.1295, 0.2822, 0], ["La", "4h", 0.1536, 0.5909, 0.5], ["Au", "2c", 0, 0.5, 0], ["In", "4h", 0.1119, 0.8467, 0.5]], "relaxed_in": "r²SCAN", "starting_structure": "a calculated one from the Alexandria database"}, "values": {"sites": {"Au": {"isomer_shift_mm_per_s": null, "quadrupole_splitting_mm_per_s": -1.25, "Vzz_1e21_V_per_m2": -10.9, "asymmetry": 0.74, "Vzz_axis": "at 82° to its shortest bond (to La)"}}}, "ground_state": {"method": "r²SCAN", "program": "dft", "energy_above_hull_meV_per_atom": 34, "magnetic_order": "none"}, "notes_on_the_results": {"notes": ["The parameters are for atoms at rest. Velocities are for the γ ray of 77.3 keV. The splitting has the sign of eQVzz, for the ground level's tabulated quadrupole moment Q of +547 mb (Stone, IAEA, INDC(NDS)-0833, 2021).", "At Au the isomer shift comes out as +7.09 mm/s.", "By Löwdin's projections in the DFT code, Au's d orbitals hold 9.54 electrons, and dxy + dx²−y² − (dxz + dyz)/2 − dz² is −0.04, with z along the axis of Vzz. These counts move charge from anions to cations, so they compare only between sites with like neighbours, and to about 0.03 electron. A positive imbalance makes Vzz more positive, but uneven p orbitals, which aren't counted, often outweigh it.", "The isomer shift is against a source in Pt, from the density at the nucleus by a straight line that is fitted to the measured shifts of 12 sites. It misses those by nearly a fifth of their range, so the shift isn't given as a value."]}, "run_times": {"this_property": ["r²SCAN single point with electric field gradients (16 atoms, 378 k-points): 5.0 min on 4 vCPUs (Intel Xeon).", "r²SCAN single point with electric field gradients on a coarser k-mesh as a check (16 atoms, 180 k-points): 89 s on 4 vCPUs (Intel Xeon).", "r²SCAN single point (16 atoms, 180 k-points): 26 s on 16 vCPUs (AMD EPYC).", "Together these used 33 vCPU-minutes."]}}